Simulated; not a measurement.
{"step": "IrCl(CO)3* + SiI3* → Ir(CO)3* + SiClI3*", "face": "IrSi(011)", "about": "Part of a network of reactions for the thermal atomic layer deposition of IrSi on itself. The slab was cut from the crystal at rev-vdW-DF2's lattice (a = 5.556, b = 3.295, c = 6.265 Å), and is 7.4 Å thick, with its lowest 50% of atoms held and Si outermost. In rev-vdW-DF2 it had the lowest surface energy, by only 1 to 3%, of 38 endings of 9 low-index faces that aren't polar, each in its smallest cell, at chemical potentials midway between those of the film's equilibria with its two neighbouring solids. In rev-vdW-DF2's tests of this slab with Cl, CO and an adatom, a finer k-mesh than the energies' moved an energy of adsorption by up to 0.03 eV (1.6%), and more held layers by 0.07 eV (4.1%), where the percentages are of those energies' mean size.", "method": "Plane-wave PAW DFT in our DFT code. rev-vdW-DF2 made the structures and vibrations, from starts that learned potentials proposed, and r²SCAN+rVV10, optB88-vdW and RPBE are single points on those structures. optB88-vdW is close kin to rev-vdW-DF2, so their agreement shows little, and RPBE has no dispersion, so it binds large fragments too weakly. A star marks what is adsorbed. Each fragment is alone in its cell on a clean face, where a film that grows is crowded and rough. Energies are electronic, with no zero-point energy unless they say so. The slab is Ir48Si48, with its lowest 48 atoms held, in a cell of 1.57 nm² by 25 Å, with a dipole correction. Its k-mesh is 2×2 shifted for structures and 2×2 shifted for energies, which are extrapolated from a Gaussian smearing of 0.2 eV. Each energy had a search for lower electronic states. rev-vdW-DF2's also tested for a magnet, and the other methods have spin only where it found one. Wavenumbers are with the slab held still, so by the reduced mass the stretch of a bond to one of its atoms is too low, by up to about half where that atom is much the lighter. Reactants and products are each at their lowest found, and apart, from runs that aren't among those timed here. For a metal complex that any cycle doses, a whole silane, H2, O2, O3 and N2O, that is only among the forms in which it lands from the gas. Atoms count as bonded within 1.22 times the sum of their covalent radii plus 0.1 Å, and hollows of different stacking aren't told apart.", "search": "The learned potential PET-MAD began 18 scans and 40 guesses with the bonds half made, and refined the lowest, which it also tried at 24 other places. Another learned potential climbed from 32 copies of the lowest tops. DFT tried 3 of the lowest paths, and a lower one may exist. Moves between sites and conformers are taken to be faster than the step. One calculator jumped between all these structures, which is the likely cause of any warning on its trajectory's energy.", "known_errors": ["Against 15 barriers of small molecules on Ru, Rh, Ir and NiAl, derived from measurements (three are those of functionals that match molecular beams, one of them RPBE), the mean absolute error was 0.41 eV (46% of the mean size) in rev-vdW-DF2, 0.50 (55%) in r²SCAN+rVV10, 0.35 (39%) in optB88-vdW and 0.16 (18%) in RPBE. On average rev-vdW-DF2 put the 7 from the gas 0.56 eV (77%) too low, the 5 splittings on the surface 0.29 eV (31%) too low and the 3 recombinations 0.28 eV (22%) too high. In rev-vdW-DF2, 29 differences between them of over 0.2 eV (0.87 on average) were 58% off, and 86% had the right sign. So rev-vdW-DF2 missed our pass mark (0.2 eV and 25%, with differences under 50% off and 85% right in sign). RPBE met it. Trends between faces are barely tested. No measured case had a halogen, a precursor or a large ligand, or was on Mo or a silicide.", "In all 26 whole reactions that were checked against tabulated enthalpies (of metal halides, carbonyls and RuO₄), all four methods put the way from the gaseous precursor to the film too far uphill, by a mean 1.6 to 1.9 eV a molecule (47% to 57% of the mean size). Their spread doesn't show this error, and how it's shared among the steps is unknown.", "A random 162 steps were searched again on PET-MAD alone, about three times as hard and from another seed. In rev-vdW-DF2 its top was over 0.1 eV lower (about 14% of a typical barrier) in 24, and that much higher in 11. Only 10 of the lower ones were converged saddles that lead to the products, and those were at most 0.5 eV lower.", "As a test of the program alone, VASP made r²SCAN+rVV10 single points on the same structures for 1099 steps of smaller fragments without spin. Its barriers differed from our DFT code's by a mean 0.004 eV (0.6% of their mean size), and by at most 0.03."], "outcome": "The top is a saddle that was converged on DFT's forces, with a negative curvature along its mode. DFT relaxations from its two sides gave the structures before and after it. Those could stop at 0.05 eV/Å, so either may be a shelf and no true minimum.", "top_above_the_reactants_eV": {"rev-vdW-DF2": 1.1, "r²SCAN+rVV10": 1.39, "optB88-vdW": 0.99, "RPBE": 1.5, "range": "0.51 eV, 41% of their mean size (0.40 eV without RPBE)"}, "reaction_energy_eV": {"rev-vdW-DF2": 0.92, "r²SCAN+rVV10": 1.03, "optB88-vdW": 0.98, "RPBE": 0.86, "range": "0.17 eV, 18% of their mean size (0.11 eV without RPBE)", "signs": "agree"}, "rates": {"about": "By transition-state theory, at kT/h over the highest in free energy of the top and the two sides, with no tunnelling, diffusion or count of equivalent paths. Where two fragments meet, a constant is per site, and is to be multiplied by both coverages. The adsorbate's atoms vibrate harmonically on a rigid slab, with imaginary modes and those under 50 cm⁻¹ raised to that, which understates the entropy of what is loosely bound.", "°C": [200, 300, 400], "forward": {"rev-vdW-DF2_zero_point_change_to_the_top_eV": -0.01, "rev-vdW-DF2_prefactor_over_the_top_at_300_°C_per_s": "3.0e+12", "log10_rate_constant_per_s": {"rev-vdW-DF2": [0.8, 2.9, 4.3], "r²SCAN+rVV10": [-2.2, 0.3, 2.2], "optB88-vdW": [1.3, 3.2, 4.5], "RPBE": [-3.4, -0.6, 1.3], "range": [4.7, 3.8, 3.2], "range_without_RPBE": [3.5, 2.9, 2.3]}}, "backward": {"rev-vdW-DF2_zero_point_change_to_the_top_eV": -0.04, "rev-vdW-DF2_prefactor_over_the_top_at_300_°C_per_s": "3.5e+13", "log10_rate_constant_per_s": {"rev-vdW-DF2": [11.9, 12.2, 12.5], "r²SCAN+rVV10": [10.0, 10.7, 11.2], "optB88-vdW": [13.0, 13.1, 13.1], "RPBE": [7.0, 8.2, 9.1], "range": [6.0, 4.9, 4.0], "range_without_RPBE": [3.0, 2.4, 1.9]}}}, "in_rev-vdW-DF2": {"apart": {"IrCl(CO)3*": "Ir to 2 Ir and 1 Si; C to 1 Ir; Cl to 1 Si", "SiI3*": "I to 1 Si (×2); Si to 1 Ir", "Ir(CO)3*": "Ir to 4 Ir and 2 Si; C to 1 Ir (×2); O to 1 Si", "SiClI3*": "I to 1 Si; I to 1 Ir"}, "along_the_path": {"before": {"eV_against_the_top_on_the_structures_mesh": -0.12, "parting_Ir1–Cl8_Å": 2.6, "forming_Cl8–Si10_Å": 3.72, "bonded": "Ir to 2 Ir and 1 Si; C to 1 Ir; Cl to 1 Ir; Si to 1 Ir; I to 1 Si (×2)"}, "top": {"eV_against_the_top_on_the_structures_mesh": 0.0, "parting_Ir1–Cl8_Å": 2.83, "forming_Cl8–Si10_Å": 2.93, "bonded": "Ir to 2 Ir and 1 Si; C to 1 Ir; Cl to 1 Ir; Si to 1 Ir; I to 1 Si (×2)"}, "after": {"eV_against_the_top_on_the_structures_mesh": -2.27, "parting_Ir1–Cl8_Å": 4.37, "forming_Cl8–Si10_Å": 2.08, "bonded": "Ir to 3 Ir and 2 Si; C to 1 Ir; I to 1 Si (×2); Si to 2 Ir; I to 2 Ir and 1 Si"}}, "at_the_top": {"bonds_to_the_slab_Å": {"Ir1–Si(s)": [2.52], "Ir1–Ir(s)": [2.81, 2.92], "C6–Ir(s)": [2.05], "Cl8–Ir(s)": [2.73], "Si10–Ir(s)": [2.31], "I11–Si(s)": [2.72], "I12–Si(s)": [2.61]}, "own_bonds_Å": {"Ir1–C2": 1.93, "C2–O3": 1.15, "Ir1–C4": 1.89, "C4–O5": 1.15, "Ir1–C6": 1.99, "C6–O7": 1.19, "I9–Si10": 2.53, "Si10–I11": 2.76, "Si10–I12": 2.83}, "bader_charge_e": -0.54, "bader_charges_e": {"Ir1": 0.39, "C2": 0.95, "O3": -1.1, "C4": 0.98, "O5": -1.09, "C6": 0.82, "O7": -1.11, "Cl8": -0.53, "I9": -0.33, "Si10": 1.12, "I11": -0.29, "I12": -0.35}, "work_function_eV": {"clean": 4.95, "with_it": 4.96}, "d_band_centre_of_the_bonded_atoms_when_clean_eV": -2.11, "largest_move_of_a_slab_atom_Å": 0.27, "wavenumbers_cm-1": "100i 23 27 30 40 45 54 59 62 69 79 80 82 87 98 101 103 106 121 128 166 233 236 338 392 396 411 424 467 473 486 496 602 1762 1982 2021", "structure_Å": "Ir1 0.00 0.00 1.64; C2 -1.35 1.05 2.53; O3 -2.11 1.57 3.23; C4 0.79 -0.88 3.12; O5 1.29 -1.32 4.06; C6 1.31 1.46 1.35; O7 1.76 2.33 2.03; Cl8 -1.95 -2.05 1.69; I9 -4.45 -4.10 3.21; Si10 -2.60 -4.91 1.70; I11 -0.09 -4.86 2.85; I12 -2.86 -7.55 2.69; Ir(s) 1.51 0.82 -0.58; Ir(s) -1.12 1.76 -0.40; Si(s) 1.28 -1.57 0.15; Ir(s) -0.72 -2.68 -0.67; Ir(s) -2.28 -5.22 -0.56; Si(s) 0.09 -4.91 0.14; Si(s) -2.52 -7.57 0.10"}}, "notes": ["SiClI3* is taken as it lands from the gas, with no full bond from its Si to the slab. A form with one may be much lower, and may be the one in which it lands on another face.", "Past the top further bonds part, to give Ir(CO)3* + SiClI* + 2 I*, so the path doesn't end at the equation's products, and any backward rate follows only from detailed balance."], "run_times": ["a search for a fragment's poses with the learned potential PET-MAD (104 atoms): 1,069 s on 16 vCPUs (AMD EPYC).", "a search for a step's saddles with the learned potential PET-MAD (108 atoms): 2,591 s on 16 vCPUs (AMD EPYC).", "rev-vdW-DF2 search for a saddle and its ends in our DFT code, with the learned potential PET-MAD choosing the steps, 2 runs (108 atoms): 1,398 to 3,352 s each on 16 vCPUs (AMD EPYC, Intel Xeon).", "rev-vdW-DF2 relaxation of a slab in our DFT code (96 atoms): 55 s on 16 vCPUs (AMD EPYC).", "rev-vdW-DF2 single point on a slab in our DFT code, with a search for lower electronic states, 3 runs (96 to 108 atoms): 29 to 308 s each on 16 vCPUs (AMD EPYC).", "r²SCAN+rVV10 single point on a slab in our DFT code, with a search for lower electronic states, 2 runs (96 to 108 atoms): 116 to 226 s each on 16 vCPUs (AMD EPYC).", "optB88-vdW single point on a slab in our DFT code, with a search for lower electronic states, 2 runs (96 to 108 atoms): 31 to 45 s each on 16 vCPUs (AMD EPYC).", "RPBE single point on a slab in our DFT code, with a search for lower electronic states, 2 runs (96 to 108 atoms): 21 to 36 s each on 16 vCPUs (AMD EPYC).", "searches for saddles and their ends with a learned potential, and not DFT (108 atoms): 17 s on one shared H100.", "rev-vdW-DF2 force constants of an adsorbate by finite differences in our DFT code, 2 runs (108 atoms): 671 to 916 s each on 16 vCPUs (AMD EPYC)."]}